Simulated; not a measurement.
{"formula": "Ta3NbGa2B2", "space_group": "P3m1", "property": "electric field gradients and quadrupole couplings", "method": {"name": "r²SCAN", "program": "dft", "known_error": "In our tests on 74 crystals, 83 quadrupole couplings of various elements lay typically 10% from the measured ones, and within 25% four times in five, though small ones can be far off."}, "notes": ["The gradients are for atoms at rest. Vzz is the tensor's principal value of largest size. A coupling is the size of eQVzz/h, for the isotope's tabulated quadrupole moment Q (Stone, IAEA, INDC(NDS)-0833, 2021). A site's number counts its element's sites in the structure's order.", "Spin–orbit coupling is left out, which can move the gradients at and beside Ta. In our tests it moved some heavy elements' by next to nothing, and Bi's in Bi₂Se₃ by over half."], "structure": {"cell": {"a": 3.189, "c": 13.546}, "sites": [["Ta", "1a", 0, 0, 0], ["Ta", "1a", 0, 0, 0.3144], ["Ta", "1b", "1/3", "2/3", 0.4985], ["Nb", "1b", "1/3", "2/3", 0.8145], ["Ga", "1a", 0, 0, 0.6565], ["Ga", "1b", "1/3", "2/3", 0.1572], ["B", "1c", "2/3", "1/3", 0.4065], ["B", "1c", "2/3", "1/3", 0.9075]], "relaxed_in": "r²SCAN", "starting_structure": "a calculated one from the Open Quantum Materials Database"}, "values": {"sites": {"Ta1": {"Vzz_1e21_V_per_m2": 9.6, "asymmetry": 0.0, "isotope": "181Ta", "quadrupole_coupling_size_MHz": 736, "highest_NQR_line_MHz": 158}, "Ta2": {"Vzz_1e21_V_per_m2": 9.12, "asymmetry": 0.0, "isotope": "181Ta", "quadrupole_coupling_size_MHz": 699, "highest_NQR_line_MHz": 150}, "Ta3": {"Vzz_1e21_V_per_m2": 9.5, "asymmetry": 0.0, "isotope": "181Ta", "quadrupole_coupling_size_MHz": 728, "highest_NQR_line_MHz": 156}, "Nb": {"Vzz_1e21_V_per_m2": 3.81, "asymmetry": 0.0, "isotope": "93Nb", "quadrupole_coupling_size_MHz": 29.5, "highest_NQR_line_MHz": 4.91}, "Ga1": {"Vzz_1e21_V_per_m2": -13.6, "asymmetry": 0.0, "Vzz_axis": "along c", "isotope": "69Ga", "quadrupole_coupling_size_MHz": 56.1, "highest_NQR_line_MHz": 28.1}, "Ga2": {"Vzz_1e21_V_per_m2": -13.5, "asymmetry": 0.0, "Vzz_axis": "along c", "isotope": "69Ga", "quadrupole_coupling_size_MHz": 55.7, "highest_NQR_line_MHz": 27.9}, "B1": {"Vzz_1e21_V_per_m2": 0.07, "asymmetry": 0.0, "isotope": "11B", "quadrupole_coupling_size_MHz": 0.069, "highest_NQR_line_MHz": 0.035}, "B2": {"Vzz_1e21_V_per_m2": 0.04, "asymmetry": 0.0, "isotope": "11B", "quadrupole_coupling_size_MHz": 0.039, "highest_NQR_line_MHz": 0.02}}}, "ground_state": {"method": "r²SCAN", "program": "dft", "energy_above_hull_meV_per_atom": 102, "magnetic_order": "none"}, "notes_on_the_results": {"notes": ["By Löwdin's projections, Ga1's p orbital along the axis of Vzz holds 0.97 electrons, and the two across it 0.64 each on average; Ga2's p orbital along the axis of Vzz holds 0.99 electrons, and the two across it 0.66 each on average. These counts move charge from anions to cations, so they compare only between sites with like neighbours, and to about 0.03 electron. In our tests such counts followed large changes of a gradient, but not always those of about 10%.", "At Ta1, Ta2, Ta3, Nb, B1 and B2, a coarser mesh of k-points may change the gradient by up to a quarter, or by 0.04 × 10²¹ V/m² where it is small."]}, "run_times": {"this_property": ["r²SCAN single point with electric field gradients, 2 runs (8 atoms): 16 s (2,000 k-points) and 29 s (3,528 k-points) on 16 vCPUs (AMD EPYC).", "r²SCAN single point (8 atoms, 972 k-points): 32 s on 4 vCPUs (AMD EPYC).", "Together these used 14 vCPU-minutes."]}}